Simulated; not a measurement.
{"formula": "GdYP2", "space_group": "R-3m", "property": "relaxed structure and formation energy", "method": {"name": "r²SCAN", "program": "dft", "known_error": "On compounds other than oxides and halides in our tests, it missed measured formation enthalpies by 0.06 eV per atom and volumes by 1.6% on average. Its competing phases and elements may have used any of our builds. Put on one zero, their energies agreed within 0.13 meV per atom in nine of ten, but about one magnetic run in fifty ended in another state."}, "notes": ["A learned potential took the relaxation's first steps, and DFT finished it. No distortion of lower symmetry was looked for, except any that an order of spins or orbitals brings, so the crystal may be unstable against one.", "The hull is built from a list of measured and predicted phases of these elements, in the same method. Most of those were relaxed by a learned potential and then loosely by DFT, which in a few left the potential's cell as it was.", "In our tests the cohesive energies of 22 transition metals missed by 0.4 eV per atom on average, and a compound carries its elements' errors in proportion.", "The states at the Fermi level are averaged over about 0.1 eV.", "Our list of phases has no other structure of this formula, so none was compared.", "r²SCAN can choose the wrong magnetic order in a metal."], "caution": "Some of these results are doubtful; see the notes after them.", "values": {"formation_energy_eV_per_atom": -1.832, "energy_above_hull_meV_per_atom": 0, "cohesive_energy_eV_per_atom": 5.56, "band_gap_eV": 0.0, "states_at_fermi_level_per_eV_per_atom": 0.06, "unenhanced_sommerfeld_coefficient_mJ_per_K2_per_mol_of_atoms": 0.14, "density_g_per_cm3": 5.49, "volume_Å3_per_atom": 23.31, "magnetic_order": "ferromagnetic", "kind_of_order_is_decided_in_this_method": false, "net_moment_μB_per_formula_unit": 7.0, "dimensions_of_bonding": 3, "is_polar": false, "nearest_neighbours_Å": {"Y–P": 2.85, "Gd–P": 2.86}, "neighbours": {"Gd": "6 P at 2.86 Å [GdP₆ octahedron]", "Y": "6 P at 2.85 Å [YP₆ octahedron]", "P": "3 Y at 2.85 Å and 3 Gd at 2.86 Å"}, "lowest_mixture_of_other_formulas": [{"formula": "GdY2P3", "space_group": "P-3m1", "share_of_atoms": 0.5, "formation_energy_eV_per_atom": -1.845, "structure_is_from": "OQMD"}, {"formula": "Gd2YP3", "space_group": "P-3m1", "share_of_atoms": 0.5, "formation_energy_eV_per_atom": -1.818, "structure_is_from": "OQMD"}], "energy_above_that_mixture_meV_per_atom": 0}, "structure": {"cell": {"a": 4.039, "c": 19.794}, "sites": [["Gd", "3a", 0, 0, 0], ["Y", "3b", 0, 0, 0.5], ["P", "6c", 0, 0, 0.2493]], "relaxed_in": "r²SCAN", "before_relaxation": {"source": "a calculated one from the Alexandria database", "space_group": "R-3m", "cell": {"a": 4.035, "c": 19.751}, "sites": [["Gd", "3a", 0, 0, 0], ["Y", "3b", 0, 0, 0.5], ["P", "6c", 0, 0, 0.2495]]}}, "notes_on_the_results": {"notes": ["Through its 6 P, Gd shares edges with 6 Gd and 6 Y, and corners with 6 Y. Through its 6 P, Y shares edges with 6 Gd and 6 Y, and corners with 6 Gd.", "The formation energy is relative to ferromagnetic hcp Gd, hcp Y (ferromagnetic in r²SCAN, unlike the real metal; the moments lower that metal by about 40 meV per Y atom) and black P (measured enthalpies usually start from red P or else from white P, which lies higher).", "The relaxed crystal is itself among the listed phases, one from Alexandria.", "The magnetic order is undecided, since the lowest states are too close to rank with confidence.", "Its electrons could fill whole bands, but these overlap the next by at least 0.82 eV."]}, "run_times": {"relaxation_and_ground_state": ["The learned potential PET-OMat, first guess at the structure, which DFT may not use (4 atoms): 11 s on 4 vCPUs (AMD EPYC).", "r²SCAN single point, 7 runs (spin-polarised): from 9 s (4 atoms, 432 k-points, light settings) to 34 s (8 atoms, 196 k-points, light settings) on 4 vCPUs (Intel Xeon), summing to 2.0 min.", "r²SCAN single point, 3 runs (spin-polarised): from 17 s (8 atoms, 1,352 k-points) to 22 s (16 atoms, 128 k-points, light settings) on 16 vCPUs (Intel Xeon), summing to 60 s.", "r²SCAN relaxation, 2 runs (4 atoms, spin-polarised): 9 s (500 k-points, 5 steps) and 19 s (2,704 k-points, 3 steps) on 16 vCPUs (Intel Xeon).", "r²SCAN single point with band energies (4 atoms, 2,704 k-points, bands at 213 k-points, spin-polarised): 43 s on 16 vCPUs (Intel Xeon).", "Together these used 44 vCPU-minutes."]}}